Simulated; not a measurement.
{"film": "amorphous In–Ga–Zn oxide (In:Ga:Zn = 5:1:6)", "defect": "one added H", "method": "Plane-wave PAW DFT in VASP 6.6.1, with the potentials In_d, Ga_d_GW, Zn, O and H, at 450 eV, in a periodic amorphous cell of about 72 metal atoms, made self-consistent at the one k-point (¼, ¼, ¼). Each run begins with a rough one in PBEsol, which in a charged cell gives a BRMIX warning, as it starts from neutral atoms. Every run is a single point at a structure that r²SCAN relaxed in our DFT code, in a cell that a learned potential had quenched. A defect's structure is a minimum from a search about one site. It needn't be the lowest there, nor its charge the stable one. The cell has one defect for about 100 O, and a uniform background cancels any charge. Its O are matched to the perfect film's by the least movement, which also names any vacant site, and a distance from the defect is from the nearest of that site and its H. r²SCAN and LAK are meta-GGAs, and HSE06 is a screened hybrid. A shift is a core electron's binding energy, as XPS sees it, less its element's mean in the perfect cell. An initial-state shift has no hole, and is that of the depth of r²SCAN's 1s level, for the metals too. A shift with the hole comes from the cost in total energy of taking an electron from one atom's O 1s, In 3d, Ga 2p or Zn 2p shell and out of the cell, while the valence electrons relax, without spin, and the atoms and the other core electrons are held. That cost less the 1s level's depth is set against its mean over eight O, or two atoms of that metal, drawn at random from the perfect cell, and the difference is added to the initial-state shift. A defect's cell is aligned with the perfect one on the levels of the half of the atoms that lie furthest from the defect. The atoms described are any hydroxyl's O, the nearest metal to any H on metal and, where electrons are trapped, the nearby metal or pair of metals whose spheres gain most s electrons in r²SCAN. Beside an H, those must also match the metals that hold the electrons in our DFT code. If that leaves no O or no metal, the most changed one is added, which is that within 4 Å whose 1s level the defect moves most, up or down. In, Ga and Zn count as bonded to O within 2.65, 2.35 and 2.5 Å, and to H within 2.45, 2.2 and 2.25, and H to O within 1.3.", "film's_making": "The film is modelled by 7 cubic, periodic and stoichiometric cells of 162 atoms, with no surface and no hydrogen of their own. A learned potential cooled each from a melt, at 10 K/ps from 1,900 to 700 K, at no pressure. 1 more of this film's cells was dropped for beginning to crystallise. r²SCAN relaxed the cells to zero pressure, though a cube keeps a shear stress of about 1 GPa, and aged them: it put a vacancy (neutral, and +2) or a proton at each O, or a hydride beside each metal atom, relaxed, undid that and relaxed again, and kept any form that was over 0.04 eV lower with no O–O or metal–metal bond. A wider search can still find lower ones. A sputtered or ALD film isn't made so, and its structure may differ.", "known_errors": "An initial-state shift can have the wrong sign beside a defect: in our first 450 or so defects, r²SCAN's hole added 0.4 to 1.0 eV at a hydroxyl, and took 0.3 to 1.0 eV from a metal with trapped electrons, 0.2 ± 0.1 from a hydride's metal and 0.1 ± 0.2 from an O beside a vacancy. Beside a charged defect that was alone, with no free carriers, the shifts would be roughly 0.2 eV higher for each positive charge and lower for each negative one, which can be 100% of them, and that isn't added. The few drawn atoms leave the zero of the shifts with a hole unsure by about 0.04 eV, or 8% of a shift of 0.5 eV. In five defects' cells, a cutoff of 600 eV or four k-points moved r²SCAN's shifts by at most 0.01 eV, or 2% of their mean size. Between gases, such shifts were within about 5% of those of PySCF with all electrons, though each metal had only two or three gases. No larger cell was tried, and no second code has repeated a film.", "lab_check": "Against hydroxyls' measured O 1s shifts in eight crystalline hydroxides and oxyhydroxides, r²SCAN's were 14% (0.16 eV) off on average, mostly too small, which passes our bar of 25%. LAK's and HSE06's were 12% off. In amorphous InGaZnO₄, ZnGa₂O₄ and ZnAl₂O₄, seven separations of O 1s from a metal's line, less the same in that metal's own oxide, were 92% (0.23 eV) off in r²SCAN, which misses that bar, though the sources themselves scatter by 0.1 to 0.3 eV. The shifts of metal–metal bonds in GaSe and InSe had the right sign and were 33% too small, but are too few for a test. No shift at a vacancy or a hydride was checked.", "series": "XPS shifts: added H atoms in amorphous In–Ga–Zn oxide (In:Ga:Zn = 5:1:6)", "cell": {"name": "cell 6, site 133", "atoms_with_no_defect": "In30 Ga6 Zn36 O90", "side_Å": 12.75, "film's_density_g/cm³": 6.14}, "charge": "−1", "hydrogen_is": "a hydroxyl", "atoms_within_4_Å_of_the_defect_or_described_below,_by_their_numbers_in_this_cell,_xyz_in_Å": "H 162: 0.00 0.00 0.00; O 133: 0.44 0.58 -0.69; O 73: -0.48 -0.81 1.28; In 9: -0.24 -0.31 -2.56; In 20: 2.54 0.57 -0.27; O 81: -0.96 -2.05 -1.34; In 19: 0.12 2.37 1.16; Ga 32: -0.91 -2.48 0.45; Zn 71: 1.37 -1.53 2.08; O 113: -2.25 0.45 -1.95; O 155: -1.83 2.42 0.36; In 23: -3.01 0.65 0.13; Ga 31: -1.27 -0.08 2.81; O 83: 2.12 2.06 1.10; O 161: 0.19 1.16 3.01; O 108: 2.94 -1.06 1.02; O 159: 0.45 -3.23 1.57; O 142: 2.98 0.29 -2.26; O 119: 2.03 -3.08 -0.92; Zn 49: 0.58 -3.14 -2.23; O 127: 1.31 -1.69 -3.28; In 10: -4.19 -1.89 1.13", "about_this_form": ["In r²SCAN this form's highest filled level lies over the conduction edge or within 0.3 eV of it, so in a larger cell the band may take its electrons.", "Its H is bonded as at charge +1, and metals nearby trap the two further electrons. Except in Ga-rich films with no In, such forms nearly always lie over their site's form at +1 in HSE06, even with the Fermi level at the conduction edge.", "The film doesn't go back once this defect is undone, so its changes include a lasting rearrangement."], "atoms": [{"line": "O 1s of atom 133", "is": "a hydroxyl's O", "neighbours_(and_how_many_O_each_metal_has)": "In at 2.14 Å (5 O), In at 2.18 Å (6 O), In at 2.59 Å (6 O); H at 1.003 Å", "from_the_defect_Å": 1.0, "in_the_perfect_film": "In at 2.09 Å (6 O), In at 2.10 Å (6 O), In at 2.23 Å (6 O)", "moved_from_there_Å": 0.06, "initial-state_shift_in_r²SCAN_eV": 0.67, "of_which_the_change_from_the_perfect_film_eV": 1.26, "shift_with_the_hole_eV": {"r²SCAN": 1.18, "LAK": 1.34, "HSE06": 1.18}}, {"line": "In 3d of atom 23", "is": "a metal with a share of the trapped electrons", "neighbours": "O at 2.10, 2.14 and 2.22 Å; nearest metal In at 2.98 Å", "from_the_defect_Å": 3.08, "in_the_perfect_film": "O at 2.05, 2.08, 2.09, 2.14 and 2.39 Å; nearest metal In at 3.27 Å", "moved_from_there_Å": 0.43, "s_electrons_gained_in_r²SCAN": 0.17, "initial-state_shift_in_r²SCAN_eV": 0.07, "of_which_the_change_from_the_perfect_film_eV": -0.04, "shift_with_the_hole_eV": {"r²SCAN": -0.65, "LAK": -0.68, "HSE06": -0.7}}, {"line": "In 3d of atom 10", "is": "a metal with a share of the trapped electrons", "neighbours": "O at 2.12, 2.15, 2.16, 2.22 and 2.52 Å; nearest metal Zn at 2.94 Å", "from_the_defect_Å": 4.73, "in_the_perfect_film": "O at 2.09, 2.11, 2.16, 2.17, 2.31 and 2.40 Å; nearest metal Zn at 2.90 Å", "moved_from_there_Å": 0.22, "s_electrons_gained_in_r²SCAN": 0.06, "initial-state_shift_in_r²SCAN_eV": 0.0, "of_which_the_change_from_the_perfect_film_eV": 0.0, "shift_with_the_hole_eV": {"r²SCAN": -0.49, "LAK": -0.55, "HSE06": -0.55}}], "other_atoms_within_4_Å": {"columns": "the atom (and its neighbours), its distance from the defect in Å, its initial-state shift in r²SCAN, and the change in that from the perfect film, in eV", "rows": ["O 73 (Ga2Zn, was In2Ga2) 1.59 0.28 -0.65", "In 9 (6 O) 2.59 0.05 0.02", "In 20 (5 O, was 6 O) 2.62 -0.24 0.32", "O 81 (In2GaZn) 2.63 0.27 -0.12", "In 19 (6 O) 2.64 0.23 0.60", "Ga 32 (4 O) 2.68 0.27 0.02", "Zn 71 (4 O) 2.93 0.31 0.49", "O 113 (In4) 3.01 -0.07 -0.14", "O 155 (In2Zn2) 3.05 0.07 0.08", "Ga 31 (4 O) 3.09 0.44 0.40", "O 83 (In3) 3.16 -0.39 0.29", "O 161 (In2GaZn, was InGaZn) 3.23 -0.06 0.24", "O 108 (InZn3) 3.29 0.38 0.20", "O 159 (In2GaZn, was InGaZn) 3.62 0.44 0.24", "O 142 (In4, was In3) 3.75 -0.43 0.21", "O 119 (In2Zn2) 3.80 -0.17 0.10", "Zn 49 (4 O, was 5 O) 3.89 0.19 0.21", "O 127 (In3Zn) 3.92 -0.48 -0.16"]}, "initial-state_shifts_in_r²SCAN_of_the_cell's_89_O_other_than_a_hydroxyl's": {"mean_change_from_the_perfect_film_of_the_11_within_4_Å_eV": 0.03, "greatest_eV": {"here": 0.83, "at_the_same_sites_in_the_perfect_film": 0.93}, "number_over_+0.8_eV": {"here": 1, "at_the_same_sites_in_the_perfect_film": 1}}, "rough_addition_to_the_shifts_beside_the_defect_if_it_were_alone,_with_no_background_or_free_carriers,_as_a_point_charge_in_the_film's_calculated_static_permittivity_eV": -0.2, "mean_seconds_for_one_hole_on_16_vCPUs,_with_the_last_two_starting_from_r²SCAN's_orbitals": {"the start in PBEsol": 204, "r²SCAN": 328, "LAK": 386, "HSE06": 2092}, "run_times": ["r²SCAN ground state, with core levels and field gradients, in VASP, 2 runs (162 to 163 atoms): 634 to 804 s each on 16 vCPUs (AMD EPYC, Intel Xeon).", "single points with a core hole in r²SCAN, then LAK, then HSE06, in VASP, 3 runs (163 atoms): 2,378 to 3,355 s each on 16 vCPUs (AMD EPYC, Intel Xeon).", "LAK ground state, with core levels and field gradients, in VASP (163 atoms): 553 s on 16 vCPUs (AMD EPYC).", "HSE06 ground state, with core levels and field gradients, in VASP (163 atoms): 2,877 s on 16 vCPUs (AMD EPYC)."]}